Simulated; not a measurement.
{"formula": "Ti8Ta2Nb", "space_group": "C2/m", "property": "magnetic ordering temperature, exchange couplings and magnons", "method": {"name": "r²SCAN linear response, with a classical Monte Carlo", "program": "The DFT code and UppASD 6.0.2"}, "notes": ["The spins are turned slightly, with all the electrons free to relax, and the energy is mapped on E = −Σ J e·e over pairs of unit vectors, so a positive J favours parallel spins.", "The model leaves out anisotropy, which can hold a collinear order against a small gain.", "The Curie–Weiss temperature is much rougher than an ordering temperature, and can have the wrong sign where couplings compete.", "A coupling's neighbours are the number of such pairs that an atom of its first site has, on average.", "An element's sites are numbered as they come in the structure.", "The values leave out spin–orbit coupling.", "The remaining notes are on the crystal's structure and ground state.", "r²SCAN can give a metal moments that are too large, or that the real one lacks, and can choose the wrong order."], "structure": {"cell": {"a": 14.134, "b": 4.651, "c": 6.878, "beta": 121.15}, "sites": [["Ti", "4i", 0.0983, 0, 0.7412], ["Ti", "4i", 0.1748, 0, 0.4472], ["Ti", "4i", 0.3521, 0, 0.8926], ["Ti", "4i", 0.4699, 0, 0.6664], ["Ta", "4i", 0.2832, 0, 0.2099], ["Nb", "2a", 0, 0, 0]], "relaxed_in": "r²SCAN", "starting_structure": "a calculated one from the Alexandria database"}, "values": {"curie_temperature_K": null, "mean_field_temperature_K": null, "curie_weiss_temperature_K": 59, "model_keeps_the_order": false, "magnon_bandwidth_meV": null, "mean_spins_with_what_they_induce_μB": {"Ti1": 1.27, "Ti2": 0.66, "Ti3": 0.96, "Ti4": 0.53, "Nb": 0.65}, "chief_couplings": [{"pair": "Ti1–Ti2", "distance_Å": 2.74, "neighbours": 1, "spins": "parallel", "J_meV": 19.9}, {"pair": "Ti3–Ti4", "distance_Å": 2.76, "neighbours": 1, "spins": "parallel", "J_meV": 8.0}, {"pair": "Ti3–Ti4", "distance_Å": 2.81, "neighbours": 1, "spins": "parallel", "J_meV": 4.5}, {"pair": "Ti1–Nb", "distance_Å": 2.77, "neighbours": 1, "spins": "parallel", "J_meV": 0.9}, {"pair": "Ti2–Nb", "distance_Å": 2.78, "neighbours": 1, "spins": "parallel", "J_meV": 4.6}, {"pair": "Ti2–Ti3", "distance_Å": 2.78, "neighbours": 1, "spins": "opposed", "J_meV": 13.1}, {"pair": "Ti2–Ti3", "distance_Å": 3.18, "neighbours": 2, "spins": "opposed", "J_meV": -14.4}, {"pair": "Ti4–Nb", "distance_Å": 3.14, "neighbours": 2, "spins": "opposed", "J_meV": -8.1}, {"pair": "Ti1–Ti3", "distance_Å": 3.18, "neighbours": 1, "spins": "opposed", "J_meV": -31.4}, {"pair": "Ti1–Ti3", "distance_Å": 3.23, "neighbours": 2, "spins": "opposed", "J_meV": -23.9}, {"pair": "Ti1–Ti4", "distance_Å": 3.38, "neighbours": 2, "spins": "opposed", "J_meV": -7.9}, {"pair": "Ti1–Ti1", "distance_Å": 3.03, "neighbours": 1, "spins": "parallel", "J_meV": 23.9}]}, "ground_state": {"method": "r²SCAN", "program": "dft", "energy_above_hull_meV_per_atom": 92, "magnetic_order": "ferrimagnetic"}, "notes_on_the_results": {"notes": ["In this calculation it is a metal. The moment on Ta (0.11 μB) counts as induced, and not as a spin. Induced moments are by Hirshfeld's partitioning.", "All of one atom's couplings add up to: Ti1 +152, Ti2 +42.3, Ti3 +130, Ti4 +22.1, Nb +65.4 meV. In such a sum each counts as positive where it favours this order. The model fades them out between 12 and 24 Å, and each sum is of the faded ones, though the chief couplings are given whole. In the model, parallel spins lie 32 meV per spin above this order, with the structure held.", "Cooled in UppASD, the model ends in a spiral or canted state, 5.2 meV per spin below this order. That gain is 10.9% of the cooled state's energy. In that state the Ti1–Ti2 pairs at 2.74 Å that are parallel in this order have a mean cosine of −0.39, and the Ti2–Ti3 pairs at 2.78 Å that are opposed in this order have a mean cosine of +0.64.", "In a classical Monte Carlo (UppASD) the cooled state orders at 329 K, against 524 K in mean field. Since that state isn't the collinear order that was calculated, neither of its temperatures is given as a value. Couplings from small turns may not hold so far from the calculated order, so they suggest only that turning some spins would lower it. Pairs with the small moments of Ti2, Ti3, Ti4 and Nb carry 91% of the couplings. Such moments change their size as they turn, which the model leaves out, so the temperatures are rough. In a ferrimagnet the Curie–Weiss temperature describes only the susceptibility far above the transition, and says little about the transition itself.", "The response is on a k-mesh of 525 points, with a smearing of 0.1 eV.", "A metal's distant couplings converge slowly. In our test on 142 metals of up to 16 atoms, by the force theorem, a k-mesh 1.5 times as fine, with the couplings faded out by 36 Å, changed the mean-field temperature by a median 1%. It changed those stiffnesses and magnon speeds that we would give as values by a median 3%, and one in ten by over 14%, and it reversed the order's stability against small turns in 9 of the metals."]}, "run_times": {"this_property": ["r²SCAN single point (11 atoms, 80 k-points, spin-polarised, light settings): 14 s on 4 vCPUs (AMD EPYC).", "r²SCAN single point with exchange couplings (11 atoms, 525 k-points, spin-polarised): 38 min on 16 vCPUs (Intel Xeon).", "UppASD, classical Heisenberg Monte Carlo temperature scan with the model's ground state (9 spins and 12,112 couplings per cell, supercells of some thousands of spins): 14 min on 4 vCPUs (AMD EPYC).", "Together these used 11 vCPU-hours."]}}